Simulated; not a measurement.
{"material": "amorphous Y₀.₉Ta₀.₁O₁.₆ on monolayer MoSe₂", "family": "amorphous insulators on monolayer channels", "design": {"channel": "MoSe2", "host": "Y", "guest": "Ta", "share": 0.1, "nitrogen": 0}, "what": "band alignment of amorphous Y₀.₉Ta₀.₁O₁.₆ and monolayer MoSe₂, as the mean of 16 stacks", "method": "A stack is periodic, with one perfect trigonal prismatic sheet of 12 formula units between the two faces of a film of the insulator. The film was melted and quenched alone by the learned potential PET-MAD, with every mass set to 25 u, and four hydrogens on each face, which extra anions balance (two H₂O in an oxide). Restraints kept it within 21 Å, the anions apart, and each hydrogen on an anion near its face. That potential, with D3's dispersion, laid the sheet on the film and set the stack's height. Then r²SCAN+rVV10 relaxed its atoms for up to about eight steps at Γ, and r²SCAN at one other k-point lined up the sheet and the film's middle by the potentials at their atoms. The insulator's edges are medians over 6 cells of the glass alone, which PET-MAD quenched and r²SCAN relaxed. They are from PBE0 with 1/ε∞ of exact exchange, in one snapshot of PET-MAD's zero-point and 300 K vibrations. The sheet is cut from the 2H crystal, as r²SCAN+rVV10 relaxes that. Its edges are the free sheet's in HSE06, each moved as spin–orbit coupling moves r²SCAN's. The code is our DFT code, but for the crystal, the spin–orbit shifts and the glass's ε∞, which are VASP's. The optical permittivity is from r²SCAN in VASP.", "check_against_measurements": {"summary": "This method failed its check, against 20 barriers for holes by photoemission on MoS₂ and WS₂ of one or more layers. A change of insulator was 1.31 eV off (root mean square), where 0.5 was allowed and predicting no change gives 1.28. The values were 1.0 eV off, and the worst, one each of TiO₂ and ZnO, 2.5 eV. Three changes of channel on silica were 0.95 eV off, against 0.57. Six conduction edges by internal photoemission were from 0.4 eV too low to 1.4 eV too high. These figures are from before hydrogen was tethered to the anions in the melt. The channel's gap, which the barrier for electrons subtracts, is unchecked, as are the density, the permittivity and the bonds.", "properties": {}}, "caveats": ["The barriers rest on the dipoles of the film's faces, which the potential and the assumed amount of hydrogen set, and the standard errors leave that out. The potential feels no long-range field, and nothing keeps a film unpolarised. So a stack's barriers are for the film's middle, between faces whose own can differ by 2 eV. An insulator that is grown on a sheet may meet it quite differently, and its screening of the sheet's gap isn't included.", "A stack has a gap if r²SCAN gives it over 0.3 eV at its one k-point. The others are averaged in, and the mean is unsound if they are the majority.", "By our own rule, a cell is partly crystallised if its cations' strongest Bragg peak is over half a perfect crystal's. Glassy ones have 0.15 to 0.4 of it, and some lie between.", "The hybrid's gaps of these glasses can miss those of real films by about 2 eV either way. Silica's is 9.9 eV against a measured 8.9 (Afanas'ev and Stesmans, 2000).", "The quick quench leaves defects in some films, such as molecules of water, or silicon with under four anions."], "percent_of_stacks_with_a_gap": 100.0, "channel_gap_ev": 1.799, "values": {"electron_barrier_ev": 2.909, "hole_barrier_ev": 1.024, "insulator_gap_ev": 5.731, "density_g_cm3": 5.282, "optical_permittivity": 3.793}, "standard_errors_of_sampling": {"electron_barrier_ev": 0.135, "hole_barrier_ev": 0.089, "insulator_gap_ev": 0.084, "density_g_cm3": 0.014, "optical_permittivity": 0.013}, "standard_deviation_between_stacks_ev": 0.291, "with_the_glass_edges_from": {"r2scan": {"electron_barrier_ev": 2.405, "hole_barrier_ev": -0.115}, "hse06": {"electron_barrier_ev": 2.696, "hole_barrier_ev": 0.589}, "dielectric_dependent_pbe0_at_rest": {"electron_barrier_ev": 3.087, "hole_barrier_ev": 1.059}}, "partly_crystallised_but_counted_with_the_rest": {"stacks": "2 of 16", "cells_of_the_glass": "2 of 6"}, "estimate_for_four_sheets": {"how": "No such stack was calculated. Four free sheets' edges are placed by the potentials at their outermost sheet's atoms, in the monolayer's line-up. They are from a 6×6 k-mesh, which can widen the gap by about 0.1 eV.", "electron_barrier_ev": 2.948, "hole_barrier_ev": 1.245, "channel_gap_ev": 1.539}, "definitions": "The barrier for holes is the channel's valence edge less the insulator's, and that for electrons is the insulator's conduction edge less the channel's. By our own rule, the glass's valence edge passes over one filled level for every 20 anions, which in oxides usually puts it 0.2 to 0.7 eV under the highest, and with nitrogen can put it further. Its conduction edge passes over up to as many empty levels that are spread over fewer than ten atoms.", "run_times": ["r²SCAN and HSE06 on the channel in our DFT code, 2 runs (3 to 12 atoms): 10 to 58 s each on 16 vCPUs (AMD EPYC).", "melt, quench and vibrations of the glass with PET-MAD, 6 runs (99 atoms): 1,136 to 1,350 s each on 4 vCPUs (AMD EPYC, Intel Xeon).", "r²SCAN relaxation of the glass in our DFT code, 6 runs (99 atoms): 85 to 481 s each on 16 vCPUs (AMD EPYC, Intel Xeon).", "levels of the glass in our DFT code, once with HSE06 and twice with dielectric-dependent PBE0, 6 runs (99 atoms): 173 to 335 s each on 16 vCPUs (AMD EPYC).", "melt and quench of the film with PET-MAD, 16 runs (126 atoms): 772 to 1,404 s each on 4 vCPUs (AMD EPYC, Intel Xeon).", "relaxation of the sheet on the film with PET-MAD and D3, 16 runs (162 atoms): 324 to 1,175 s each on 4 vCPUs (AMD EPYC, Intel Xeon).", "r²SCAN+rVV10 relaxation of the stack in our DFT code, 16 runs (162 atoms): 83 to 150 s each on 16 vCPUs (AMD EPYC)."]}